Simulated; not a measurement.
{"formula": "Sr(VO)2(PO4)2", "space_group": "Fdd2", "property": "dielectric response", "method": {"name": "r²SCAN+U (U = 1 eV on V) finite displacements for the vibrations and the Born charges, by forces and Berry phases, and HSE06 perturbation theory for the electronic permittivity, at 0 K, in its magnetic order", "program": "dft", "known_error": "In our tests of this method on magnetic insulators in which HSE06 gave a value, most of them with a U, the electronic permittivity was typically 5% from the measured one (12 crystals, whose mean errors reached 10%), and the static one typically 7% (15, many measured at room temperature, whose mean errors reached 21%)."}, "notes": ["Perturbation theory here doesn't take r²SCAN with spin, so the electronic permittivity is HSE06's, on the same structure.", "The indices and the reflectance, at normal incidence, hold well below the gap and above the vibrations, and the polarisability is by Clausius and Mossotti's relation. A single permittivity is a mean over directions, and the single index and the reflectance follow from the mean electronic permittivity. The principal indices are listed lowest first, and the birefringence is their spread.", "Tensors have x along a and y in the plane of a and b, and a Born tensor is that of the atom at its site's listed position, with a row for each direction of the field. An element's sites are numbered in the structure's order.", "The listed frequencies are harmonic, at Γ and transverse, with each degenerate set given once. Stability away from Γ wasn't calculated.", "The static permittivity is for a cell that keeps its shape, so it leaves out any part from a piezoelectric strain.", "The remaining notes are on the crystal's structure and ground state.", "r²SCAN+U can choose the wrong magnetic order, or give one to a crystal that really has none.", "A U can give moments to a compound with one d electron that really has none, as it does the metal SrVO₃, and VO₂, whose ions really pair."], "caution": "The crystal's structure or ground state is in some doubt; see the notes after the results.", "values": {"static_permittivity": 10.7, "electronic_permittivity": 3.46, "ionic_permittivity": 7.22, "refractive_index": 1.86, "principal_refractive_indices": [1.812, 1.859, 1.912], "birefringence": 0.1, "reflectance_below_the_gap": 0.091, "electronic_polarisability_Å3_per_formula_unit": 18.6, "static_permittivity_tensor": [[11.4, 0, 0], [0, 10.2, 0], [0, 0, 10.4]], "electronic_permittivity_tensor": [[3.66, 0, 0], [0, 3.28, 0], [0, 0, 3.45]], "born_charges_e": [{"site": "Sr", "mean": 2.63, "tensor": [[2.67, -0.01, 0], [-0.03, 2.56, 0], [0, 0, 2.66]]}, {"site": "V", "mean": 4.42, "tensor": [[5.22, 0.12, 1.19], [-0.58, 3.62, -0.12], [0.64, 0.27, 4.41]]}, {"site": "P", "mean": 4.04, "tensor": [[3.62, 0.25, -0.79], [-0.02, 4.5, 0.05], [-0.6, 0.03, 4.0]]}, {"site": "O1", "mean": -1.95, "tensor": [[-3.23, -0.18, -1.53], [-0.1, -0.92, -0.09], [-1.51, -0.08, -1.69]]}, {"site": "O2", "mean": -1.96, "tensor": [[-1.35, 0.22, 0.63], [0.31, -1.9, -0.85], [0.64, -0.81, -2.62]]}, {"site": "O3", "mean": -1.97, "tensor": [[-1.6, -0.34, -0.84], [-0.31, -1.77, -0.71], [-0.75, -0.71, -2.54]]}, {"site": "O4", "mean": -1.92, "tensor": [[-1.88, 0.63, 0.02], [0.7, -2.5, 0.42], [-0.01, 0.38, -1.39]]}, {"site": "O5", "mean": -1.97, "tensor": [[-2.11, -0.89, 0.19], [-0.77, -2.31, 0.47], [0.11, 0.5, -1.5]]}], "infrared_active_frequencies_cm-1": [88, 97, 103, 113, 113, 142, 143, 187, 189, 193, 202, 211, 213, 216, 228, 234, 234, 255, 260, 271, 274, 276, 282, 290, 291, 293, 304, 306, 319, 332, 334, 338, 356, 358, 415, 425, 434, 448, 479, 486, 496, 539, 566, 576, 591, 594, 603, 612, 614, 617, 810, 821, 963, 966, 971, 975, 984, 991, 998, 1019, 1021, 1023, 1037, 1092, 1127], "permittivity_that_each_adds": [0.0, 0.5, 0.18, 0.0, 0.59, 0.46, 0.13, 0.03, 0.0, 0.02, 0.03, 0.06, 0.1, 0.01, 0.05, 0.0, 0.03, 0.37, 0.01, 0.74, 0.07, 0.07, 0.04, 0.02, 0.23, 0.43, 0.05, 0.17, 0.03, 0.25, 0.23, 0.06, 0.35, 0.34, 0.0, 0.07, 0.04, 0.01, 0.0, 0.06, 0.01, 0.09, 0.0, 0.02, 0.03, 0.08, 0.0, 0.0, 0.01, 0.03, 0.32, 0.12, 0.0, 0.1, 0.0, 0.02, 0.0, 0.14, 0.03, 0.02, 0.2, 0.05, 0.11, 0.0, 0.0], "other_optical_frequencies_cm-1": [93, 168, 175, 209, 220, 253, 259, 289, 298, 329, 346, 418, 453, 515, 534, 593, 609, 968, 972, 1011, 1045, 1072], "highest_polar_longitudinal_frequency_cm-1": 1145}, "structure": {"cell": {"a": 11.894, "b": 15.987, "c": 7.257}, "sites": [["Sr", "8a", 0, 0, 0], ["V", "16b", 0.1108, 0.1185, 0.6052], ["P", "16b", 0.0001, 0.2094, 0.9949], ["O", "16b", 0.002, 0.084, 0.4934], ["O", "16b", 0.0102, 0.151, 0.8274], ["O", "16b", 0.0132, 0.3469, 0.6659], ["O", "16b", 0.103, 0.2324, 0.485], ["O", "16b", 0.1055, 0.2654, 0.0053]], "relaxed_in": "r²SCAN+U (U = 1 eV on V)", "starting_structure": "a measured one from the Crystallography Open Database"}, "ground_state": {"method": "r²SCAN+U", "program": "dft", "energy_above_hull_meV_per_atom": 0, "magnetic_order": "ferromagnetic", "kind_of_order_is_decided_in_this_method": false}, "notes_on_the_results": {"notes": ["Of the 7.22 that the ions add to the mean permittivity, 0.74 comes from the vibration at 271 cm⁻¹ (kinetic energy 55% O and 34% V) and 0.59 from that at 113 cm⁻¹ (75% Sr, 11% V and 11% O). The lowest vibration that adds 0.1 or more is at 97 cm⁻¹ (40% Sr, 38% O and 20% V), and adds 0.50. The polar vibrations' mean frequency, weighted by what each adds and taken over inverse squares, is 192 cm⁻¹.", "The lowest optical vibration's kinetic energy is 72% Sr and 21% O, and the highest one's 59% O and 41% P.", "For comparison, the crystal was relaxed again and calculated wholly in PBEsol, with a U of 2.4 eV on V. Its volume there is 0.5% smaller. That gives a mean electronic permittivity of 4.07 and a static one of 11.9, with the lowest vibration at 87 cm⁻¹. That relaxation, and any run in PBEsol with phonons or Berry phases, count in this record's times, but not in its values.", "The remaining notes are on the crystal's structure and ground state.", "The magnetic order is undecided, since the lowest states are too close to rank with confidence.", "The gap depends on the order: in r²SCAN+U and on the same k-points, another state, with opposed spins and no net moment, has a gap that is 0.12 eV wider."]}, "run_times": {"this_property": ["r²SCAN+U finite-difference Γ-point phonons with their ground state (30 atoms, 48 k-points, spin-polarised): 46 min on 16 vCPUs (AMD EPYC).", "r²SCAN+U single point with Berry-phase polarisation, 46 runs (30 atoms, 5×5×5 k-mesh, spin-polarised): 2.3 to 7.0 min each on 16 vCPUs, summing to 3.7 h.", "HSE06 single point (30 atoms, 16 k-points, spin-polarised): 4.5 min on 16 vCPUs (AMD EPYC).", "HSE06 DFPT permittivity and Born charges with their ground state (30 atoms, 16 k-points, spin-polarised): 22 min on 32 vCPUs (AMD EPYC).", "PBEsol+U single point, 2 runs (30 atoms, 32 k-points, spin-polarised): 40 to 41 s each on 4 vCPUs (AMD EPYC).", "PBEsol+U single point (30 atoms, 135 k-points, spin-polarised): 37 s on 16 vCPUs (AMD EPYC).", "PBEsol+U search for the lowest filling of the orbitals (30 atoms, 12 k-points, spin-polarised, light settings): 72 s on 4 vCPUs (AMD EPYC).", "PBEsol+U relaxation (30 atoms, 32 k-points, spin-polarised, 6 steps): 33 s on 16 vCPUs (AMD EPYC).", "PBEsol+U single point with band energies, 3 runs (30 atoms, 135 k-points, spin-polarised): from 51 s (bands at 23 k-points) to 71 s (bands at 65 k-points) on 16 vCPUs (AMD EPYC), summing to 3.0 min.", "PBEsol+U DFPT Γ-point phonons, permittivity and Born charges with their ground state (30 atoms, 48 k-points, 96-point k-mesh for the field's response in a reduced basis, spin-polarised): 42 min on 16 vCPUs (AMD EPYC).", "Together these used 96 vCPU-hours."]}}